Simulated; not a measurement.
{"formula": "Y2Mn2Ge2C", "space_group": "C2/m", "property": "orbital make-up of the electronic states", "method": {"name": "r²SCAN, with Löwdin's projections of the states", "program": "our DFT code", "known_error": "In our tests on 61 crystals, our DFT code and VASP agreed within 0.05 eV on a centre and 1 point on a share nine times in ten, but another choice of orbitals often changes a share by 10 to 60% of itself, and typically moves a centre by 0.1 eV, or by 0.3 for an early metal's d and 0.7 for a metal's p."}, "notes": ["Our DFT code projects the states on free atoms' orbitals, made orthogonal by Löwdin's method, and our own script averages over energy, so counts and shares are approximate.", "A shell's centre is the mean energy of the middle 80% of its filled states, over all its element's atoms, and its marks are the means around their 10% and 90% points. Its count includes its share of the bonds, so a formally empty shell has one too.", "Energies are from the Fermi level, and states are counted down to −12 eV, or −17 for Y 4d, Ge 4s, Ge 4p and C 2p. A shell may have gaps between its marks, so its centre is a mean and needn't be a level. Weight in a distant band can pull a mark far out, and the centre too.", "Densities of states are of both spins, and are converged to about 5%, except beside narrow peaks and in dips. Those at the Fermi level are averaged over about 0.1 eV, so beside a steep edge they take in its tail.", "The rest of the states lies in shells that aren't named, such as most elements' outer s, or in no orbital, as between the atoms. Most metals' empty p shells aren't projected on, so their neighbours' counts and shares take in part of that weight.", "The d shell of Y is wide enough to take in part of the neighbours' states, so its weight in the filled states and at the Fermi level can be too high.", "The remaining notes are on the crystal's structure and ground state.", "r²SCAN can give a metal moments that are too large, or that the real one lacks, and can choose the wrong order."], "structure": {"cell": {"a": 10.975, "b": 3.895, "c": 7.062, "beta": 126.83}, "sites": [["Y", "4i", 0.4358, 0, 0.7146], ["Mn", "4i", 0.1995, 0, 0.0812], ["Ge", "4i", 0.1455, 0, 0.6744], ["C", "2a", 0, 0, 0]], "relaxed_in": "r²SCAN", "starting_structure": "a calculated one from the Open Quantum Materials Database"}, "values": {"filled_shells": {"Y 4d": {"electrons_per_atom": 2.1, "centre_eV": null, "lower_mark_eV": null, "upper_mark_eV": -0.8}, "Mn 3d": {"electrons_per_atom": 5.7, "centre_eV": -2.93, "lower_mark_eV": -4.5, "upper_mark_eV": -1.0}, "Ge 4s": {"electrons_per_atom": 1.4, "centre_eV": -9.22, "lower_mark_eV": -10.5, "upper_mark_eV": -5.5}, "Ge 4p": {"electrons_per_atom": 3.2, "centre_eV": -3.12, "lower_mark_eV": -5.6, "upper_mark_eV": -1.1}, "C 2p": {"electrons_per_atom": 3.4, "centre_eV": -3.26, "lower_mark_eV": -4.8, "upper_mark_eV": -1.3}}, "states_at_the_fermi_level_per_eV_per_atom": 0.41, "mean_states_per_eV_per_atom_in_ranges_from_the_fermi_level": {"−1.5 to 0 eV": 0.46, "−0.3 to 0 eV": 0.27, "0 to 0.3 eV": 0.48, "0 to 1.5 eV": 0.57}, "shares_at_the_fermi_level_percent": {"Mn 3d": 44, "Y 4d": 27, "Ge 4p": 18, "C 2p": 3, "Ge 4s": 1, "the rest": 6}, "states_at_the_fermi_level_per_eV_per_atom_of_its_element": {"Y 4d": 0.39, "Mn 3d": 0.63, "Ge 4s": 0.015, "Ge 4p": 0.26, "C 2p": 0.092}}, "ground_state": {"method": "r²SCAN", "program": "our DFT code", "energy_above_hull_meV_per_atom": 0, "magnetic_order": "antiferromagnetic"}, "notes_on_the_results": {"notes": ["Part of Y 4d lies far down, among the s bands, which pull its lower mark down to −8.8 eV, and can pull its centre too, which comes out at −2.97 eV, so neither is given as a value.", "Within 1.5 eV of the Fermi level the density of states, per eV and atom and averaged over about 0.1 eV, is highest (0.90) at +1.30 eV. Within 1.5 eV of the Fermi level it is lowest (0.21) at −0.30 eV."]}, "run_times": {"this_property": ["Our DFT code, r²SCAN single point with density of states (7 atoms, 10×10×10 k-mesh, 19×19×19 k-mesh for the density of states, spin-polarised): 3.8 min on 16 vCPUs (AMD EPYC)."]}}